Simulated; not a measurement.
{"formula": "Rb4Cd3Cl10", "space_group": "I4/mmm", "property": "lattice thermal conductivity", "of": {"temperature_K": 300}, "method": {"name": "harmonic phonons by finite displacements in r²SCAN+rVV10", "program": "Our DFT code for the forces and phonopy 4.13 for the interpolation, with our own scripts for the force constants and sums", "known_error": "In our tests of r²SCAN, 11 of 136 crystals with a measured structure had an imaginary mode, and in 7 crystals whose lowest mode was at 20i to 73i cm⁻¹, VASP's lay within 9 cm⁻¹ of it."}, "notes": ["Wavevectors q are in the reciprocal axes of the conventional cell.", "The remaining notes are on the crystal's structure and ground state.", "The gap of a halide in r²SCAN+rVV10 is typically 25 to 35% too narrow, by our tests."], "values": {"conductivity_W_per_m_K": null}, "structure": {"cell": {"a": 5.178, "c": 36.59}, "sites": [["Rb", "4e", 0, 0, 0.3006], ["Rb", "4e", 0, 0, 0.4316], ["Cd", "2a", 0, 0, 0], ["Cd", "4e", 0, 0, 0.1428], ["Cl", "4c", 0, 0.5, 0], ["Cl", "4e", 0, 0, 0.0707], ["Cl", "4e", 0, 0, 0.2127], ["Cl", "8g", 0, 0.5, 0.1384]], "relaxed_in": "r²SCAN+rVV10", "starting_structure": "a calculated one from the Alexandria database"}, "ground_state": {"method": "r²SCAN+rVV10", "program": "our DFT code", "energy_above_hull_meV_per_atom": 17, "magnetic_order": "none"}, "notes_on_the_results": {"notes": ["No conductivity was calculated, since the Boltzmann equation needs every phonon to be real.", "There are imaginary modes at 2 of the 4 wavevectors that were calculated. The lowest calculated mode is 41i cm⁻¹ at q = (1/2, 1/2, 0). It has 100% of its kinetic energy on Cl, and moves the atoms mostly perpendicular to c. Cl moves furthest. So the crystal would distort at 0 K, unless zero-point motion prevents it. Heat can make such a structure stable, which harmonic phonons can't show."]}, "run_times": {"this_property": ["Our DFT code, r²SCAN+rVV10 single point (17 atoms, 72 k-points): 34 s on 4 vCPUs (Intel Xeon).", "Our DFT code, r²SCAN+rVV10 single point, 51 runs: from 13 s (17 atoms, 72 k-points) to 68 s (34 atoms, 36 k-points) on 16 vCPUs, summing to 31 min.", "Our DFT code, r²SCAN DFPT permittivity and Born charges with their ground state (17 atoms, 25 k-points, further k-points of its own for the field's response): 28 s on 16 vCPUs (Intel Xeon).", "phonopy, phonon spectrum and thermal properties from given force constants (17 atoms): 3 s on 4 vCPUs (AMD EPYC).", "phonopy, phonon density of states from given force constants (17 atoms): 2 s on 4 vCPUs (AMD EPYC).", "Together these used 8.5 vCPU-hours."]}}